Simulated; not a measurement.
{"formula": "C30H44N2O4", "space_group": "P-1", "property": "Bader charges", "method": {"name": "r²SCAN+rVV10, with Bader's analysis of the density", "program": "our DFT code", "known_error": "In our tests on over 100 crystals, our DFT code's and VASP's mean charges of an element differed by 0.01 e in the median, and by about 0.3 e at most, in perchlorates, where our DFT code's match a calculation with all the electrons."}, "notes": ["Sites are numbered by element in the order of the structure's list, and are given only where an element's atoms differ by 0.05 e or more.", "A Bader charge is not an oxidation state: in a salt it's usually smaller, and in an alloy it also counts how the atoms share the space.", "Our own script averages the atoms' charges, and gives any maximum of the density on a bond between two like atoms of a non-metal or metalloid to those atoms.", "The remaining notes are on the crystal's structure and ground state.", "In a crystal of molecules, the gap in r²SCAN+rVV10 was typically 35 to 45% narrower than by G₀W₀ in our tests."], "values": {"mean_charges_e": {"C": 0.21, "H": 0.02, "O": -1.15, "N": -1.24}, "charges_of_unlike_sites_e": {"C1": 0.03, "C2": 0.55, "C3": 0.0, "C4": -0.03, "C5": -0.02, "C6": 0.02, "C7": 0.04, "C8": 0.43, "C9": 0.54, "C10": 0.74, "C11": -0.02, "C12": -0.01, "C13": 0.03, "C14": 0.46, "C15": 0.38, "H1": -0.02, "H2": 0.01, "H3": -0.01, "H4": -0.01, "H5": 0.04, "H6": 0.0, "H7": 0.02, "H8": 0.1, "H9": 0.02, "H10": 0.0, "H11": 0.03, "H12": 0.08, "H13": 0.03, "H14": -0.02, "H15": 0.03, "H16": 0.05, "H17": 0.04, "H18": -0.02, "H19": 0.01, "H20": 0.0, "H21": 0.01, "H22": -0.01}, "mean_basin_volumes_Å3": {"C": 8.9, "H": 6.7, "O": 13.5, "N": 17.0}}, "structure": {"cell": {"a": 5.197, "b": 9.943, "c": 12.851, "alpha": 83.79, "beta": 83.26, "gamma": 92.2}, "sites": [["C", "2i", -0.0066, 0.4038, 0.1505], ["C", "2i", 0.0343, 0.0999, 0.782], ["C", "2i", 0.0759, 0.8081, 0.3885], ["C", "2i", 0.1148, 0.118, 0.5623], ["C", "2i", 0.1146, 0.8182, 0.278], ["C", "2i", 0.1377, 0.3148, 0.2256], ["C", "2i", 0.1802, 0.5014, 0.7915], ["C", "2i", 0.2143, 0.8595, 0.0592], ["C", "2i", 0.2287, 0.0249, 0.7311], ["C", "2i", 0.2379, 0.7248, 0.4517], ["C", "2i", 0.2658, 0.0347, 0.6217], ["C", "2i", 0.3308, 0.411, 0.863], ["C", "2i", 0.3218, 0.2205, 0.1721], ["C", "2i", 0.4508, 0.1373, 0.2547], ["C", "2i", 0.4466, 0.4267, 0.5141], ["H", "2i", -0.0041, 0.2538, 0.2837], ["H", "2i", 0.0611, 0.4385, 0.7487], ["H", "2i", 0.1219, 0.6603, 0.893], ["H", "2i", 0.1328, 0.4636, 0.0909], ["H", "2i", 0.1443, 0.1245, 0.4769], ["H", "2i", 0.2018, 0.3449, 0.9219], ["H", "2i", 0.1979, 0.7489, 0.0751], ["H", "2i", 0.2127, 0.8909, 0.9758], ["H", "2i", 0.214, 0.7367, 0.5366], ["H", "2i", 0.2462, 0.3803, 0.2706], ["H", "2i", 0.2162, 0.1536, 0.1275], ["H", "2i", 0.2677, 0.7624, 0.2413], ["H", "2i", 0.247, 0.4277, 0.5522], ["H", "2i", 0.3168, 0.5611, 0.7308], ["H", "2i", 0.3057, 0.0717, 0.3076], ["H", "2i", 0.3944, 0.897, 0.0852], ["H", "2i", 0.4122, 0.9772, 0.5823], ["H", "2i", 0.4553, 0.4711, 0.9055], ["H", "2i", 0.453, 0.3472, 0.8165], ["H", "2i", 0.4692, 0.2798, 0.1159], ["H", "2i", 0.4502, 0.7962, 0.698], ["H", "2i", 0.4414, 0.3789, 0.4409], ["O", "2i", 0.0044, 0.0816, 0.8886], ["O", "2i", 0.3625, 0.9448, 0.7953], ["N", "2i", 0.4006, 0.6453, 0.4133]], "relaxed_in": "r²SCAN+rVV10", "starting_structure": "a measured one from the Crystallography Open Database"}, "ground_state": {"method": "r²SCAN+rVV10", "program": "our DFT code", "energy_above_hull_meV_per_atom": 154, "magnetic_order": "none"}, "notes_on_the_results": {"notes": ["The remaining notes are on the crystal's structure and ground state.", "Its volume ends 8% smaller than in the measured structure from which it began. The calculation leaves out thermal and zero-point expansion."]}, "run_times": {"this_property": ["Our DFT code, r²SCAN+rVV10 single point with Bader charges (80 atoms, 72 k-points): 1.7 min on 16 vCPUs (Intel Xeon)."]}}